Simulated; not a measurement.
{"formula": "MgSnF4", "space_group": "P-1", "property": "lattice thermal conductivity", "of": {"temperature_K": 300}, "method": {"name": "the phonons' Boltzmann equation with three-phonon, four-phonon and isotope scattering, and wave-like tunnelling between branches, on forces from r²SCAN", "program": "The DFT code, phono3py 4.13 and FourPhonon 1.3, with our own scripts for the force constants", "known_error": "In our tests near 300 K, some in PBEsol, crystals that were too anharmonic for this method or had imaginary modes came out at 0.3 to 4 times the measured value."}, "notes": ["The crystal is taken as perfectly ordered, and any mixing of its elements on one kind of site, as in a solid solution, would usually lower the conductivity, and greatly if their masses differ widely.", "An element's sites are numbered in the order in which the structure lists them.", "Wavevectors q are in the reciprocal axes of the conventional cell.", "The values leave out spin–orbit coupling.", "The remaining notes are on the crystal's structure and ground state.", "The gap of a halide in r²SCAN is typically 25 to 35% too narrow, by our tests."], "caution": "Some of these results are doubtful; see the notes after them.", "structure": {"cell": {"a": 4.967, "b": 5.423, "c": 6.6, "alpha": 73.39, "beta": 71.06, "gamma": 89.87}, "sites": [["Mg", "1a", 0, 0, 0], ["Mg", "1e", 0.5, 0.5, 0], ["Sn", "2i", 0.231, 0.7337, 0.5722], ["F", "2i", 0.0183, 0.9669, 0.3066], ["F", "2i", 0.1864, 0.4475, 0.298], ["F", "2i", 0.2425, 0.3382, 0.8856], ["F", "2i", 0.3367, 0.8193, 0.8846]], "relaxed_in": "r²SCAN", "starting_structure": "a calculated one from the Alexandria database"}, "values": {"conductivity_W_per_m_K": null}, "ground_state": {"method": "r²SCAN", "program": "dft", "energy_above_hull_meV_per_atom": 27, "magnetic_order": "none"}, "notes_on_the_results": {"notes": ["The conductivity isn't settled, since at 300 K the calculated widths of its phonons are on average 11.8% of their frequencies, and we trust this perturbation theory only up to 8%. Without four-phonon scattering, whose calculated rates are unsure once they are so high, the mean width would be 7.8%. The fitted force constants give no imaginary phonon.", "The solution itself came to 1.27 W/(m K), as a mean over directions. That and the figures below may be far off, and count as no values. In our tests, crystals that were too anharmonic mostly came out at 0.4 to 0.9 times their measured conductivities, but CuI at 4 times. The force constants were fitted to the forces in 142 randomly displaced supercells, with Born charges found by perturbation theory with r²SCAN.", "By direction, the solution came to 1.37 W/(m K) along a, 1.42 along b and 1.22 along c, and its principal values are 0.95, 1.41 and 1.46. The lowest lies 24° from the normal to a and b.", "The heat capacity is 2.68 MJ/(m³ K). In displacements as large as classical thermal motion's, the cubic forces are 21% of the harmonic ones. The strongest bonds set that figure, which says little of a loosely held atom. Over all the modes, most of which carry little heat, the phonons' widths are on average 11.8% of their frequencies, and would be 7.8% without four-phonon scattering. Four-phonon collisions make 27% of the scattering of those that carry the heat.", "Half of the heat is carried by phonons below 78 cm⁻¹, and nine tenths below 382, in a spectrum that reaches 558. Half is carried by free paths of over 0.92 nm, in modes that hold 4.4% of the heat capacity. Half is carried by phonons that are faster than 2.1 km/s, and half by those that live longer than 0.55 ps. These medians follow whichever modes still carry the heat, so more scattering can raise them.", "By frequency, in steps of 50 cm⁻¹ from zero, the shares of the heat are 39, 16, 7, 6, 7, 6, 5, 5 and 3%, with 5% above 450. By branch, counted from the lowest at each wavevector, the first 6 carry 9, 25, 15, 4, 3 and 2%, and the other 30 together 43%.", "These are the 8 modes with the largest shares of the heat on this mesh of 693 wavevectors, each with its number of equivalent wavevectors, its frequency, speed and lifetime, and their joint share: branch 2 at q = (0, 1/9, 0), ×2, 21 cm⁻¹, 3.0 km/s, 16 ps, 3.1%; branch 3 at q = (1/11, 0, 0), ×2, 26 cm⁻¹, 3.8 km/s, 8.9 ps, 2.4%; branch 1 at q = (1/11, 0, 0), ×2, 16 cm⁻¹, 2.5 km/s, 21 ps, 2.4%; branch 2 at q = (1/11, 0, 0), ×2, 20 cm⁻¹, 3.0 km/s, 12 ps, 2.0%; branch 1 at q = (1/11, 0, 1/7), ×2, 20 cm⁻¹, 2.7 km/s, 10 ps, 1.6%; branch 2 at q = (1/11, 1/9, 1/7), ×2, 28 cm⁻¹, 2.8 km/s, 9.7 ps, 1.5%; branch 2 at q = (0, 1/9, 1/7), ×2, 22 cm⁻¹, 2.4 km/s, 11 ps, 1.4%; branch 3 at q = (0, 1/9, 1/7), ×2, 38 cm⁻¹, 3.9 km/s, 4.2 ps, 1.4%. The modes nearest Γ also stand for the longer waves that the mesh misses, so their shares, and those of the lowest frequencies, depend on the mesh. The four-phonon rates are sampled at random, so the lifetime and share of a mode that is scattered mostly that way can be far off.", "It would be 27% higher without four-phonon scattering, the same with one isotope of each element, and the same by relaxation times, which treat every collision as resisting the flow. Tunnelling between modes gives 49% of it, or 0.62 W/(m K), which is left out of the shares of the heat above. Our own correction for the longest sound waves, which phono3py's mesh samples poorly, gives 5% of the conductivity. In grains of 100 nm, whose walls scatter every phonon, it is 1.22 W/(m K), or 96% as much. That includes 0.63 W/(m K) of tunnelling, which was calculated again with the walls' scattering added to the modes' widths. Of the heat in those grains, tunnelling aside, half is carried below 92 cm⁻¹ and nine tenths below 388, and the lowest three branches carry 44%. With tunnelling, the conductivity within such a grain is 1.29 W/(m K) along a, 1.36 along b and 1.18 along c. Tunnelling isn't calculated again for the mean values without four-phonon scattering and with one isotope of each element, but is held at 0.62 W/(m K).", "By the fitted force constants, the lowest optical mode at Γ is 57 cm⁻¹, with 46% of its kinetic energy on F (19% on F3 and 10% on F1), 43% on Sn and 11% on Mg; and the lowest mode of the waves that double the cell, at q = (1/2, 1/2, 0), is 20 cm⁻¹, with 96% of its kinetic energy on Sn. Under 40 cm⁻¹ the fit can be off by tens of cm⁻¹, and can hide a weak instability. A mode can be low because its atoms are heavy, so these shares needn't show which atom is held most loosely.", "At 300 K its phonons are strongly damped. Heat then also shifts their frequencies, which is left out, and can change the value by a third or more.", "In its harmonic spectrum, by frozen waves, a mode at Γ or on the zone's boundary is too soft, beside the calculation's noise, to be sure of its frequency or that it's real.", "The remaining notes are on the crystal's structure and ground state.", "Learned potentials relaxed some other structures of this formula and put them higher, and DFT didn't calculate them, so one may still be lower."]}, "run_times": {"this_property": ["Drawing of randomly displaced supercells: 3 s on 4 vCPUs (Intel Xeon).", "r²SCAN single point, 42 runs: from 5 s (60 atoms, 6 k-points) to 12 s (60 atoms, 12 k-points) on 16 vCPUs (AMD EPYC), summing to 6.0 min.", "r²SCAN single point, 104 runs: from 6 s (36 atoms, 2×2×2 k-mesh) to 28 s (48 atoms, 2×2×2 k-mesh) on 4 vCPUs (AMD EPYC), summing to 28 min.", "r²SCAN DFPT permittivity and Born charges with their ground state (12 atoms, 60 k-points, further k-points of its own for the field's response): 14 s on 16 vCPUs (AMD EPYC).", "phono3py and FourPhonon, phonon Boltzmann transport with three-phonon scattering and randomly sampled four-phonon processes, after a fit of force constants to given forces (12 atoms, 693 three-phonon q-points): 6.7 min on 16 vCPUs (Intel Xeon).", "Together these used 5.3 vCPU-hours."]}}